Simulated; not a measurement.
{"formula": "La2GeS", "space_group": "I4_1/amd", "property": "surface energy and work function", "of": {"face": "(1 0 1)", "termination": "LaS, with LaGe at 1.36 Å beneath it as cut"}, "method": {"name": "r²SCAN+rVV10 on a slab", "program": "dft", "known_error": "In our r²SCAN tests, work functions were 0.2 eV too low on average and up to 0.7 (37 faces of 16 crystals), and five elements' mean surface energies within 21% of measurement; compounds' are untested."}, "notes": ["The surface stress is rough: in our test on one face of a metal, it went from 0.8 to 1.9 N/m with the mesh and the thickness.", "The cut breaks 9.7 La–S (3.03 Å) and 4.8 La–Ge (3.03 Å) bonds per nm², for the two new faces together.", "The slab is bare and stoichiometric. A learned potential (PET-OMat) chose its cut and starting positions, from which r²SCAN+rVV10 relaxed it. A reconstruction may have been missed, and no other thickness was tried."], "values": {"surface_energy_J_per_m2": 1.04, "work_function_eV": 2.88, "tensile_surface_stress_averaged_over_directions_N_per_m": 0.3, "outer_atoms_move_out_from_slab_middle_A": {"S": -0.08, "La": -0.12}}, "structure": {"origin_choice": 2, "cell": {"a": 6.062, "c": 12.199}, "sites": [["La", "8e", 0, 0.25, 0.1268], ["Ge", "4a", 0, 0.75, 0.125], ["S", "4b", 0, 0.25, 0.375]], "relaxed_in": "r²SCAN+rVV10", "starting_structure": "a calculated one from the Alexandria database", "slab": {"atoms": 24, "thickness_A": 16.3, "surface_cell": {"a": 6.06, "b": 7.46, "gamma": 114.0}}}, "ground_state": {"method": "r²SCAN+rVV10", "program": "dft", "energy_above_hull_meV_per_atom": 0, "magnetic_order": "none"}, "run_times": {"this_property": ["The learned potential PET-OMat, first guess at the structure, which DFT may not use (8 atoms): 9 s on 4 vCPUs (Intel Xeon).", "The learned potential PET-OMat, screening and relaxations of candidate slabs, 3 runs (at most 112 atoms): from 20 s (1 face) to 86 s (12 faces) on 16 vCPUs (Intel Xeon), summing to 2.2 min.", "r²SCAN+rVV10 relaxation in a fixed cell (24 atoms, 36 k-points, cell with vacuum, 4 steps): 4 s on one H100 GPU.", "r²SCAN+rVV10 relaxation in a fixed cell (24 atoms, 36 k-points, cell with vacuum, 4 steps): 26 s on 16 vCPUs (AMD EPYC).", "r²SCAN+rVV10 relaxation in a fixed cell (32 atoms, 18 k-points, cell with vacuum, 5 steps): 2.9 min on 4 vCPUs (Intel Xeon Platinum 8488C).", "r²SCAN+rVV10 single point (24 atoms, 81 k-points, cell with vacuum): 4 s on one H100 GPU.", "r²SCAN+rVV10 single point, 5 runs: from 55 s (8 atoms, 891 k-points) to 4.4 min (8 atoms, 990 k-points) on 4 vCPUs, summing to 9.8 min.", "Together these used 94 vCPU-minutes and 8 s of an H100.", "These runs were for 3 cuts of its faces together."]}}